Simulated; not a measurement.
{"formula": "MgPd4P2", "space_group": "Cmmm", "property": "orbital make-up of the electronic states", "method": {"name": "r²SCAN, with Löwdin's projections of the states", "program": "our DFT code", "known_error": "In our tests on 61 crystals, our DFT code and VASP agreed within 0.05 eV on a centre and 1 point on a share nine times in ten, but another choice of orbitals often changes a share by 10 to 60% of itself, and typically moves a centre by 0.1 eV, or by 0.3 for an early metal's d and 0.7 for a metal's p."}, "notes": ["Our DFT code projects the states on free atoms' orbitals, made orthogonal by Löwdin's method, and our own script averages over energy, so counts and shares are approximate.", "A shell's centre is the mean energy of the middle 80% of its filled states, over all its element's atoms, and its marks are the means around their 10% and 90% points. Its count includes its share of the bonds, so a formally empty shell has one too.", "Energies are from the Fermi level, and states are counted down to −12 eV, or −17 for P 3p. A shell may have gaps between its marks, so its centre is a mean and needn't be a level. Weight in a distant band can pull a mark far out, and the centre too.", "Densities of states are of both spins, and are converged to about 5%, except beside narrow peaks and in dips. Those at the Fermi level are averaged over about 0.1 eV, so beside a steep edge they take in its tail.", "The rest of the states lies in shells that aren't named, such as most elements' outer s, or in no orbital, as between the atoms. Most metals' empty p shells aren't projected on, so their neighbours' counts and shares take in part of that weight."], "structure": {"cell": {"a": 4.15, "b": 12.418, "c": 4.202}, "sites": [["Mg", "2a", 0, 0, 0], ["Pd", "4i", 0, 0.336, 0], ["Pd", "4j", 0, 0.1698, 0.5], ["P", "4j", 0, 0.4136, 0.5]], "relaxed_in": "r²SCAN", "starting_structure": "a calculated one from the Alexandria database"}, "values": {"filled_shells": {"Pd 4d": {"electrons_per_atom": 9.3, "centre_eV": -3.5, "lower_mark_eV": -5.7, "upper_mark_eV": -1.7}, "P 3p": {"electrons_per_atom": 3.6, "centre_eV": -5.36, "lower_mark_eV": -8.3, "upper_mark_eV": -1.1}}, "states_at_the_fermi_level_per_eV_per_atom": 0.33, "mean_states_per_eV_per_atom_in_ranges_from_the_fermi_level": {"−1.5 to 0 eV": 0.44, "−0.3 to 0 eV": 0.28, "0 to 0.3 eV": 0.34, "0 to 1.5 eV": 0.33}, "shares_at_the_fermi_level_percent": {"Pd 4d": 43, "P 3p": 32, "the rest": 24}, "states_at_the_fermi_level_per_eV_per_atom_of_its_element": {"Pd 4d": 0.25, "P 3p": 0.37}}, "ground_state": {"method": "r²SCAN", "program": "our DFT code", "energy_above_hull_meV_per_atom": 35, "magnetic_order": "none"}, "notes_on_the_results": {"notes": ["Within 1.5 eV of the Fermi level the density of states, per eV and atom and averaged over about 0.1 eV, is highest (0.62) at −0.90 eV. Within 1.5 eV of the Fermi level it is lowest (0.27) at −0.15 eV."]}, "run_times": {"this_property": ["Our DFT code, r²SCAN single point with density of states (7 atoms, 9×9×9 k-mesh, 4,624-point k-mesh for the density of states): 24 s on 16 vCPUs (AMD EPYC)."]}}